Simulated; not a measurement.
{"property": "core-level binding energies and their shifts (XPS)", "surface": "TiN(111), with a full layer of O in the places of the next N, and H on one O in three", "species": "BCl3 (boron trichloride), adsorbed whole. Its B is bonded to 1 O of the surface. It accepts 3 hydrogen bonds.", "structure_from": "r²SCAN+rVV10 in our DFT code relaxed it, after a search with a learned potential. It's the lowest structure found in which the adsorbate stays whole, and its reactions, which may lead lower, weren't searched for. In that functional it lies at -1.33 eV from the clean slab and the free adsorbate.", "series": ["Core levels after adsorption of chlorinating gases on TiN(111), with a full layer of O in the places of the next N, and H on one O in three, changing the gas", "Core levels after adsorption of BCl3 on the metals, nitrides and oxides that meet in selective deposition, changing the surface", "Core levels after adsorption of BCl3 on TiN(111), changing how the surface is ended"], "slab": "The slab was cut from the bulk crystal, with 7 atomic layers, of which 4 are Ti. The lowest 3 are held at the bulk's places. A held layer of O covers its back. Here its cell has 48 Ti, 36 N, 24 O, 4 H, B and 3 Cl in all, on 0.93 nm², which makes 1.08 of the added species per nm². The full, ordered layer is an idealised ending.", "definition": "A binding energy is the energy that takes one electron out of that atom's core shell, with the other electrons relaxed and the nuclei held, as in the main line of an X-ray photoelectron spectrum (XPS). It counts from the Fermi level. For a shift from a gas, the clean face's work function is added. A shift is this line less the other, so that a positive one is a higher binding energy. Its initial-state part is the change in the depth of the shell's Kohn–Sham level without a hole, and its final-state part is the rest, which is negative where the hole is better screened. Satellites, multiplets and vibrations are left out.", "method": "Plane-wave PAW DFT in VASP 6.6.1, in r²SCAN, RPBE and PBEsol, all on that one structure, with a cutoff of 450 eV, real-space projectors, Gaussian smearing of 0.15 eV, a shifted 3×3 mesh, and the Coulomb kernel cut off across the vacuum. The PAW files are Ti_sv, N_GW, O, H, B and Cl_GW. Each energy is the difference of two self-consistent total energies, with and without the hole (ΔSCF). The hole is spherical and has no spin, and the rest of the core is frozen. The runs have no spin. The electron goes to the Fermi level. Our own classical correction, for a charge and its mirror image with the calculated dipole, takes out the repulsion of the hole's periodic images. Charges are Bader's, from critic2, and count the hole's own. They're only a rough guide to a shift, since a hole makes its atom's basin swell, and the border between two atoms of one element moves easily. So a species' gain of Bader electrons overstates what the hole draws from the slab, most of all where its atom is bonded to the surface. A bond here is a distance within about 0.4 Å of the sum of two covalent radii.", "scale": "The calculation gives only differences, so each functional is made to match one measured line of each element, which no shift depends on: B 1s at 199.98 eV in BCl3 gas (as given by Beach, 1985); Cl 2p3/2 at 207.39 eV in HCl gas (as given by Beach, 1985); O 1s at 539.9 eV in H2O gas (as given by Ozaki et al., 2016); N 1s at 405.52 eV in NH3 gas (as given by Jana and Herbert, 2023); Ti 2p3/2 at 453.8 eV from the Fermi level in titanium (as given by the X-Ray Data Booklet).", "known_errors": "Our lab check was on faces of metals, clean and with atoms or small molecules. r²SCAN missed 19 measured shifts of the substrate's own top atoms by 0.07 eV on average, or 20% of their mean size (RPBE by 0.06 eV and PBEsol by 0.06 eV), and by 0.1 at most, and had the right sign in 15 of the 15 of 0.2 eV or more. It missed 34 binding energies by 0.20 eV on average, or 0.05% (RPBE by 0.26 eV and PBEsol by 0.27 eV), and by 0.7 at most. In a change of those from one species or surface to another it missed by 0.29 eV, or 23% of the changes' mean size. That met our own marks. It had no case like this one, with such a species on this sort of substrate, so these values' errors may be larger. The scale of Ti is set in a metallic crystal, and carries over to other materials less well. On such scales r²SCAN's binding energies of gases were off from measurements by -0.1 to +0.1 eV for Sn, -1.2 to -0.3 eV for Ti, -1.1 to -0.3 eV for Cr, +0.3 to +0.4 eV for Fe and +0.2 to +0.9 eV for Co (at most 0.3%), and no other element was tested. A distance between such a line and another element's has that error too, and shifts between like compounds should be surer. On the molecules by which we chose the PAW files, r²SCAN's shifts differed on average from those of all-electron PySCF, whose whole core relaxes, by 0.10 eV for B (3%; 5 molecules; 0.12 eV in the final-state part alone), 0.09 eV for Cl (3%; 7 molecules; 0.03 eV in the final-state part alone), 0.03 eV for O (2%; 8 molecules; 0.05 eV in the final-state part alone), 0.04 eV for N (1%; 8 molecules; 0.02 eV in the final-state part alone) and 0.09 eV for Ti (3%; 3 molecules; 0.10 eV in the final-state part alone). In tests on Al, Cu or Ru, a line moved by 0.02 eV on average and 0.07 at most with the holes twice as far apart, at the same coverage (6 holes, in PBEsol); by 0.01 eV on average and 0.02 at most with a finer k-mesh (6 holes, in PBEsol); by 0.04 eV on average and 0.14 at most with a cutoff of 600 eV and exact projectors (6 holes, in r²SCAN). At the top of a tall species the holes' distance moved one by 0.11 eV. No thicker slab of a metal was tested. No shift of a surface species from a free molecule was checked against measurements, and such a one also has the error of the face's vacuum level. The lines are for this coverage, and include the field of the species in the other cells. In three PBEsol tests outside metals, a quarter of the coverage moved a line by 0.14 to 0.37 eV, or 14 to 27% of the species' change to the vacuum level. A line also depends on its structure: bonds 0.02 Å shorter moved one molecule's Hf 4f by 0.22 eV.", "substrate": {"about": "Its own lines are of a hole in a supercell of 128 atoms of the bulk crystal, at the slab's calculated lattice. The scales' crystals have lattices of their own, so even a pure metal's line can differ a little from the one that sets its scale.", "binding_energy_eV": {"Ti 2p3/2": {"r²SCAN": 454.73, "RPBE": 454.75, "PBEsol": 454.76}, "N 1s": {"r²SCAN": 397.22, "RPBE": 397.22, "PBEsol": 397.43}}, "clean_face's_work_function_eV": {"r²SCAN": 3.48, "RPBE": 3.35, "PBEsol": 3.56}, "work_function_with_the_species_in_r²SCAN_eV": 5.2}, "lines": [{"line": "B 1s", "atom": "B1", "which_is": "B in BCl3, bonded to 3 Cl, and to O of the surface", "atoms_like_it_with_itself": 1, "bond_lengths_ang": {"Cl": [1.88, 1.88, 1.88], "surface O": [1.47]}, "height_over_the_clean_face's_outermost_heavy_atom_ang": 1.7, "binding_energy_eV": {"r²SCAN": 193.07, "RPBE": 193.15, "PBEsol": 193.05}, "shifts": [{"from": "free BCl3's B bonded to 3 Cl", "eV": {"r²SCAN": -3.43, "RPBE": -3.48, "PBEsol": -3.37}, "initial-state_part_in_r²SCAN_eV": -1.41, "final-state_part_in_r²SCAN_eV": -2.02}], "in_r²SCAN": {"bader_charge_without_and_with_the_hole_e": [2.12, 0.95], "species'_gain_of_bader_electrons_with_the_hole": 0.69, "correction_for_the_hole's_images_already_included_eV": -0.13}}, {"line": "Cl 2p3/2", "atom": "Cl2", "which_is": "Cl in BCl3, bonded to B", "atoms_like_it_with_itself": 3, "bond_lengths_ang": {"B": [1.88]}, "hydrogen_bonds": ["accepted from O, 1.98 Å from the H"], "height_over_the_clean_face's_outermost_heavy_atom_ang": 2.4, "binding_energy_eV": {"r²SCAN": 199.32, "RPBE": 199.32, "PBEsol": 199.33}, "shifts": [{"from": "free BCl3's Cl bonded to B", "eV": {"r²SCAN": -4.07, "RPBE": -4.11, "PBEsol": -3.98}, "initial-state_part_in_r²SCAN_eV": -2.17, "final-state_part_in_r²SCAN_eV": -1.9}], "in_r²SCAN": {"bader_charge_without_and_with_the_hole_e": [-0.68, 0.02], "species'_gain_of_bader_electrons_with_the_hole": 0.27, "correction_for_the_hole's_images_already_included_eV": -0.23}}, {"line": "O 1s", "atom": "O3", "which_is": "surface O bonded to 3 Ti, and to B of the species", "atoms_like_it_with_itself": 1, "bond_lengths_ang": {"Ti": [2.17, 2.17, 2.17], "species B": [1.47]}, "height_over_the_clean_face's_outermost_heavy_atom_ang": 0.2, "binding_energy_eV": {"r²SCAN": 531.73, "RPBE": 531.57, "PBEsol": 531.77}, "in_r²SCAN": {"bader_charge_without_and_with_the_hole_e": [-1.49, -0.92], "correction_for_the_hole's_images_already_included_eV": -0.04}}], "agreement_of_the_functionals": {"shifts_whose_sign_they_agree_on": 2, "shifts_whose_sign_they_disagree_on": 0, "their_mean_span": "0.12 eV, or 3% of the shifts' mean size"}, "clean_face's_top_atoms'_binding_energies_in_r²SCAN_eV": ["O bonded to H and 3 Ti, 0.0 Å deep: 532.67", "O bonded to 3 Ti, 0.1 Å deep: 530.14"], "structure": {"about": "In Å, with z along the outward normal. The atoms with lines are numbered, and the rest of the species and the slab's nearest atoms follow.", "cell_ang": [[10.347, 0.0, 0.0], [-5.174, 8.961, 0.0], [0.0, 0.0, 22.0]], "atoms": ["B1 0.00 0.00 0.00", "Cl2 -1.08 1.35 0.74", "O3 0.00 0.00 -1.47", "Cl 1.71 0.26 0.74", "Cl -0.63 -1.61 0.74", "H -0.08 -2.82 -0.73", "H -2.40 1.47 -0.73", "H 2.48 1.33 -0.73", "Ti -1.71 -0.05 -2.79", "Ti 0.90 -1.46 -2.79", "Ti 0.81 1.52 -2.79", "O 0.00 -3.01 -1.70", "O -2.61 1.50 -1.70", "O 2.60 1.51 -1.70", "O 2.59 -1.50 -1.79", "O 0.00 2.99 -1.78", "O -2.59 -1.50 -1.78", "N -0.85 -1.50 -3.96", "N -0.87 1.49 -3.96", "N 1.72 0.01 -3.96"]}, "run_times": ["the ground state of a slab in VASP, in PBEsol and then RPBE and then r²SCAN (116 atoms): 2,627 s on 16 vCPUs (AMD EPYC).", "a core hole of a slab in VASP, in PBEsol and then RPBE and then r²SCAN, 3 runs (116 atoms): 2,479 to 3,307 s each on 16 vCPUs (AMD EPYC)."]}